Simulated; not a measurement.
{"formula": "MgNi4O8", "space_group": "R-3m", "property": "dielectric response", "method": {"name": "r²SCAN+U (U = 2.4 eV on Ni) finite displacements for the vibrations and the Born charges, by forces and Berry phases, and HSE06 perturbation theory for the electronic permittivity, at 0 K, in its magnetic order and averaged over that order's domains", "program": "dft", "known_error": "In our tests of this method on magnetic insulators in which HSE06 gave a value, most of them with a U, the electronic permittivity was typically 5% from the measured one (12 crystals, whose mean errors reached 10%), and the static one typically 7% (15, many measured at room temperature, whose mean errors reached 21%)."}, "notes": ["Perturbation theory here doesn't take r²SCAN with spin, so the electronic permittivity is HSE06's, on the same structure.", "The indices and the reflectance, at normal incidence, hold well below the gap and above the vibrations, and the polarisability is by Clausius and Mossotti's relation. A single permittivity is a mean over directions, and the single index and the reflectance follow from the mean electronic permittivity. The principal indices are listed lowest first, and the birefringence is their spread.", "Tensors have x along a and y in the plane of a and b, and a Born tensor is that of the atom at its site's listed position, with a row for each direction of the field. An element's sites are numbered in the structure's order.", "The listed frequencies are harmonic, at Γ and transverse, with each degenerate set given once. Stability away from Γ wasn't calculated.", "The remaining notes are on the crystal's structure and ground state.", "In our tests on oxides of divalent Mn or Ni, the gap in r²SCAN with a U was mostly too narrow, by up to 1.8 eV.", "r²SCAN+U can choose the wrong magnetic order, or give one to a crystal that really has none."], "caution": "Some of these results are doubtful; see the notes after them.", "structure": {"cell": {"a": 5.65, "c": 14.648}, "sites": [["Mg", "3a", 0, 0, 0], ["Ni", "3b", 0, 0, 0.5], ["Ni", "9d", 0.5, 0, 0.5], ["O", "6c", 0, 0, 0.2312], ["O", "18h", 0.154, 0.846, 0.098]], "relaxed_in": "r²SCAN+U (U = 2.4 eV on Ni)", "starting_structure": "a calculated one from the Materials Project"}, "values": {"static_permittivity": 10.1, "electronic_permittivity": 6.6, "ionic_permittivity": 3.52, "refractive_index": 2.57, "principal_refractive_indices": [1.779, 2.885, 2.885], "birefringence": 1.106, "reflectance_below_the_gap": 0.193, "electronic_polarisability_Å3_per_formula_unit": 21.0, "static_permittivity_tensor": [[12.9, 0, 0], [0, 12.9, 0], [0, 0, 4.63]], "electronic_permittivity_tensor": [[8.32, 0, 0], [0, 8.32, 0], [0, 0, 3.16]], "born_charges_e": [{"site": "Mg", "mean": 2.01, "tensor": [[1.34, 0, 0], [0, 1.34, 0], [0, 0, 3.35]]}, {"site": "Ni1", "mean": 1.93, "tensor": [[2.55, 0, 0], [0, 2.55, 0], [0, 0, 0.7]]}, {"site": "Ni2", "mean": 2.79, "tensor": [[2.4, 0, 0], [0, 5.36, -0.98], [0, -0.28, 0.62]]}, {"site": "O1", "mean": -1.63, "tensor": [[-2.31, 0, 0], [0, -2.31, 0], [0, 0, -0.27]]}, {"site": "O2", "mean": -1.51, "tensor": [[-1.35, -0.81, -0.08], [-0.81, -2.28, 0.05], [0.04, -0.03, -0.9]]}], "infrared_active_frequencies_cm-1": [182, 209, 268, 313, 364, 395, 472, 535, 549, 568, 594, 612, 638, 661], "permittivity_that_each_adds": [0.03, 0.23, 0.04, 0.07, 0.25, 0.19, 0.12, 1.11, 1.16, 0.09, 0.05, 0.0, 0.16, 0.05], "other_optical_frequencies_cm-1": [262, 424, 454, 469, 498, 514, 555, 583, 595, 630], "highest_polar_longitudinal_frequency_cm-1": 683}, "ground_state": {"method": "r²SCAN+U", "program": "dft", "energy_above_hull_meV_per_atom": 55, "magnetic_order": "antiferromagnetic"}, "notes_on_the_results": {"notes": ["Of the 3.52 that the ions add to the mean permittivity, 1.16 comes from the vibration at 549 cm⁻¹ (kinetic energy 72% O and 28% Ni) and 1.11 from that at 535 cm⁻¹ (78% O and 22% Ni). The lowest vibration that adds 0.1 or more is at 209 cm⁻¹ (41% Ni, 40% Mg and 19% O), and adds 0.23. The polar vibrations' mean frequency, weighted by what each adds and taken over inverse squares, is 432 cm⁻¹.", "The lowest optical vibration's kinetic energy is 93% Ni, and the highest one's 62% O and 37% Ni.", "Where the gap without exact exchange is narrow or closed, as it is here, HSE06's electronic permittivity can be far off.", "The structure's symmetry forbids piezoelectricity.", "For comparison, the crystal was relaxed again and calculated wholly in PBEsol, with a U of 6.2 eV on Ni. Its volume there is 0.7% larger. That gives a mean electronic permittivity of 7.29 and a static one of 10.5, with the lowest vibration at 181 cm⁻¹. That relaxation, and any run in PBEsol with phonons or Berry phases, count in this record's times, but not in its values."]}, "run_times": {"this_property": ["r²SCAN+U finite-difference Γ-point phonons with their ground state (26 atoms, 150 k-points, spin-polarised): 57 min on 16 vCPUs (AMD EPYC).", "r²SCAN+U single point with Berry-phase polarisation, 24 runs (26 atoms, 245 k-points, spin-polarised): 3.2 to 13 min each on 16 vCPUs, summing to 2.6 h.", "HSE06 single point (26 atoms, 36 k-points, spin-polarised): 1.8 min on 16 vCPUs (AMD EPYC).", "HSE06 DFPT permittivity and Born charges with their ground state (26 atoms, 36 k-points, spin-polarised): 63 min on 32 vCPUs (AMD EPYC).", "PBEsol+U single point, 3 runs (26 atoms, spin-polarised): from 35 s (36 k-points) to 1.9 min (192 k-points) on 4 vCPUs (Intel Xeon), summing to 3.4 min.", "PBEsol+U relaxation (26 atoms, 72 k-points, spin-polarised, 5 steps): 37 s on 4 vCPUs (AMD EPYC 9R45).", "PBEsol+U single point with band energies, 3 runs (26 atoms, 150 k-points, spin-polarised): from 60 s (bands at 19 k-points) to 2.1 min (bands at 160 k-points) on 4 vCPUs (Intel Xeon 6975P-C), summing to 4.5 min.", "PBEsol+U DFPT Γ-point phonons, permittivity and Born charges with their ground state (26 atoms, 150 k-points, 600-point k-mesh for the field's response in a reduced basis, spin-polarised): 13 min on one H100 GPU.", "Together these used 92 vCPU-hours and 13 min of an H100."]}}